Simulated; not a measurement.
{"formula": "KAlH3", "space_group": "Imm2", "property": "relaxed structure and formation energy", "method": {"name": "r²SCAN", "program": "dft", "known_error": "On compounds other than oxides and halides in our tests, it missed measured formation enthalpies by 0.06 eV per atom and volumes by 1.6% on average. Its competing phases and elements may have used any of our builds. Put on one zero, their energies agreed within 0.13 meV per atom in nine of ten, but about one magnetic run in fifty ended in another state."}, "notes": ["A learned potential took the relaxation's first steps, and DFT finished it. No distortion of lower symmetry was looked for, except any that an order of spins or orbitals brings, so the crystal may be unstable against one.", "The hull is built from a list of measured and predicted phases of these elements, in the same method. Most of those were relaxed by a learned potential and then loosely by DFT, which in a few left the potential's cell as it was.", "The formation energy leaves out zero-point energy, which matters with so much hydrogen.", "A label such as H1 counts that element's sites, in the structure's order.", "The formation energy is relative to bcc K, fcc Al and H₂ molecules.", "The gap in r²SCAN is typically 20 to 30% too narrow, by our tests."], "values": {"formation_energy_eV_per_atom": -0.236, "energy_above_hull_meV_per_atom": 43, "cohesive_energy_eV_per_atom": 2.53, "band_gap_eV": 3.02, "gap_is_direct": false, "least_direct_gap_eV": 3.43, "density_g_per_cm3": 1.26, "volume_Å3_per_atom": 18.19, "magnetic_order": "none", "dimensions_of_bonding": 3, "is_polar": true, "nearest_neighbours_Å": {"Al–H": 1.64, "K–H": 2.64}, "neighbours": {"K": "8 H at 2.64 to 3.09 Å", "Al": "3 H (1 at 1.64 and 2 at 1.65 Å) and 1 Al at 2.63 Å [AlH₃, with angles of 101 and 110°]", "H1": "1 Al at 1.64 Å and 2 K at 2.64 Å", "H2": "1 Al at 1.65 Å and 3 K (1 at 2.78, 1 at 2.82 and 1 at 3.09 Å)"}, "shortest_distances_of_other_pairs_Å": {"K–Al": 3.58, "K–K": 3.93}, "lowest_mixture_of_other_formulas": [{"formula": "K2AlH5", "space_group": "P4/mmm", "share_of_atoms": 0.533, "formation_energy_eV_per_atom": -0.317, "structure_is_by_analogy": true}, {"formula": "KAlH4", "space_group": "Pnma", "share_of_atoms": 0.4, "formation_energy_eV_per_atom": -0.274, "structure_is_from": "the Materials Project"}, {"formula": "Al", "share_of_atoms": 0.067}], "energy_above_that_mixture_meV_per_atom": 43}, "structure": {"cell": {"a": 7.261, "b": 10.526, "c": 4.761}, "sites": [["K", "4d", 0, 0.1865, 0], ["Al", "4c", 0.3188, 0, 0.4078], ["H", "4c", 0.2363, 0, 0.0866], ["H", "8e", 0.2203, 0.1285, 0.5392]], "relaxed_in": "r²SCAN", "before_relaxation": {"source": "a calculated one from the Alexandria database", "space_group": "Imm2", "cell": {"a": 7.233, "b": 10.482, "c": 4.683}, "sites": [["K", "4d", 0, 0.1875, 0], ["Al", "4c", 0.3189, 0, 0.4049], ["H", "4c", 0.2392, 0, 0.0741], ["H", "8e", 0.2183, 0.1298, 0.5358]]}}, "notes_on_the_results": {"notes": ["Learned potentials relaxed some other structures of this formula and put them higher, and DFT didn't calculate them. The nearest is in space group Pm-3m, and is estimated to lie about 185 meV per atom higher.", "The relaxed crystal is itself among the listed phases, one from Alexandria.", "No moments survive from a start with parallel spins.", "The band gap is indirect, from the zone-boundary point k = (0.5, 0.5, 0.5) to the zone-boundary point k = (0, 0.5, 0.5). The least direct gap lies at the zone-boundary point k = (0, 0.5, 0.5). Here k is in the reciprocal axes of the conventional cell."]}, "run_times": {"relaxation_and_ground_state": ["The learned potential PET-MAD, first guess at the structure, which DFT may not use (10 atoms): 9 s on 4 vCPUs (AMD EPYC).", "r²SCAN single point, 2 runs (10 atoms): 8 s (256 k-points) and 9 s (72 k-points, spin-polarised) on 4 vCPUs (AMD EPYC).", "r²SCAN relaxation (10 atoms, 72 k-points, 6 steps): 9 s on 4 vCPUs (AMD EPYC).", "r²SCAN single point with band energies, 2 runs (10 atoms, 72 k-points): 6 s (bands at 44 k-points) and 10 s (bands at 71 k-points) on 4 vCPUs.", "Together these used 3.4 vCPU-minutes."]}}